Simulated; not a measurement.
{"formula": "C22H16F6N4O8S2U", "space_group": "P-1", "property": "Bader charges", "method": {"name": "r²SCAN+rVV10, with Bader's analysis of the density", "program": "our DFT code", "known_error": "In our tests on over 100 crystals, our DFT code's and VASP's mean charges of an element differed by 0.01 e in the median, and by about 0.3 e at most, in perchlorates, where our DFT code's match a calculation with all the electrons."}, "notes": ["Sites are numbered by element in the order of the structure's list, and are given only where an element's atoms differ by 0.05 e or more.", "A Bader charge is not an oxidation state: in a salt it's usually smaller, and in an alloy it also counts how the atoms share the space.", "Our own script averages the atoms' charges, and gives any maximum of the density on a bond between two like atoms of a non-metal or metalloid to those atoms.", "The values leave out spin–orbit coupling.", "The remaining notes are on the crystal's structure and ground state.", "In a crystal of molecules, the gap in r²SCAN+rVV10 was typically 35 to 45% narrower than by G₀W₀ in our tests.", "With spin–orbit coupling a gap in r²SCAN+rVV10 is usually too narrow, so it needn't be nearer the real one than the gap without."], "values": {"mean_charges_e": {"N": -1.33, "H": 0.1, "U": 3.03, "C": 0.35, "O": -1.26, "S": 3.49, "F": -0.67}, "charges_of_unlike_sites_e": {"C1": 0.53, "C2": -0.01, "C3": 0.52, "C4": 1.82, "C5": -0.02, "C6": 0.55, "C7": -0.01, "C8": -0.03, "C9": -0.01, "C10": -0.01, "C11": 0.56, "O1": -1.38, "O2": -1.39, "O3": -1.38, "O4": -0.9}, "mean_basin_volumes_Å3": {"N": 13.2, "H": 6.1, "U": 15.2, "C": 9.6, "O": 17.0, "S": 4.8, "F": 15.5}}, "structure": {"cell": {"a": 5.944, "b": 9.673, "c": 11.379, "alpha": 101.45, "beta": 93.16, "gamma": 101.38}, "sites": [["N", "2i", 0.1207, 0.9003, 0.1843], ["N", "2i", 0.2727, 0.2266, 0.9507], ["H", "2i", 0.0622, 0.3323, 0.6401], ["H", "2i", 0.1789, 0.6004, 0.9634], ["H", "2i", 0.2342, 0.5206, 0.1598], ["H", "2i", 0.3169, 0.784, 0.4715], ["H", "2i", 0.3872, 0.3894, 0.7192], ["H", "2i", 0.4417, 0.0364, 0.2024], ["H", "2i", 0.4172, 0.0307, 0.6141], ["H", "2i", 0.5049, 0.7566, 0.8992], ["U", "1a", 0, 0, 0], ["C", "2i", 0.0185, 0.2028, 0.7741], ["C", "2i", 0.0491, 0.753, 0.3293], ["C", "2i", 0.2425, 0.2658, 0.8445], ["C", "2i", 0.2471, 0.3436, 0.3925], ["C", "2i", 0.2642, 0.8163, 0.3903], ["C", "2i", 0.3316, 0.9572, 0.2409], ["C", "2i", 0.34, 0.6345, 0.0206], ["C", "2i", 0.3719, 0.5913, 0.1282], ["C", "2i", 0.4101, 0.9191, 0.3443], ["C", "2i", 0.4161, 0.3586, 0.804], ["C", "2i", 0.4768, 0.2762, 0.0159], ["O", "2i", 0.0614, 0.6108, 0.7596], ["O", "2i", 0.135, 0.1905, 0.1799], ["O", "2i", 0.1576, 0.8295, 0.6768], ["O", "2i", 0.2586, 0.945, 0.9631], ["S", "2i", 0.0083, 0.2655, 0.272], ["F", "2i", 0.1858, 0.4427, 0.4771], ["F", "2i", 0.3038, 0.2415, 0.4452], ["F", "2i", 0.4337, 0.4071, 0.3478]], "relaxed_in": "r²SCAN+rVV10", "starting_structure": "a measured one from the Crystallography Open Database"}, "ground_state": {"method": "r²SCAN+rVV10", "program": "our DFT code", "energy_above_hull_meV_per_atom": 299, "magnetic_order": "none"}, "run_times": {"this_property": ["Our DFT code, r²SCAN+rVV10 single point with Bader charges (59 atoms, 72 k-points): 1.7 min on 16 vCPUs (AMD EPYC)."]}}